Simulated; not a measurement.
{"formula": "CsSmCdSe3", "space_group": "Cmcm", "property": "the band gap in the modified Becke–Johnson potential, a semilocal stand-in for a hybrid", "method": {"name": "the mBJ potential, starting from the crystal as relaxed in r²SCAN+rVV10", "program": "VASP 6.6.1", "run_in": "mBJ", "in_general": "Tran and Blaha's potential (2009) is made for gaps. It is self-consistent on the ground state's structure and magnetic order, without spin–orbit coupling. In our tests against measured gaps, it erred by 0.2 eV without bias for 29 common s–p semiconductors, where r²SCAN was 0.55 too low. mBJ averaged 0.7 too low for wide-gap insulators, 0.4 for empty d shells and 1.3 for copper(I). Open d shells can be far off. VASP gives the potential and its levels, and our own scripts find the band edges.", "caveats": ["The authors of mBJ fitted its two parameters to the measured band gaps of 23 solids, and this crystal may have been among them.", "Our PAW files hold the 4f electrons of Sm in the core, as those of a trivalent ion, so its 4f moments and levels are left out unless a method treats that shell by name."]}, "values": {"band_gap_in_mBJ_in_eV": 3.02, "excess_of_the_least_direct_gap_over_the_band_gap_in_mBJ_in_eV": 0.08}, "structure": {"cell": {"a": 4.306, "b": 15.795, "c": 11.225}, "sites": [["Cs", "4c", 0, 0.2572, 0.25], ["Sm", "4a", 0, 0, 0], ["Cd", "4c", 0, 0.5419, 0.25], ["Se", "4c", 0, 0.9399, 0.25], ["Se", "8f", 0, 0.3771, 0.5483]], "relaxed_in": "r²SCAN+rVV10", "starting_structure": "a measured one from the Crystallography Open Database"}, "notes_on_the_results": {"notes": ["Band gap in mBJ, by VASP, on the structure that r²SCAN+rVV10 gave: 3.02 eV, indirect, from Γ to the zone-boundary point k = (0, 1, 0). The least direct gap is 3.09 eV, at Γ. Here k is in the reciprocal axes of the conventional cell.", "The potential's strength c, which follows from the cell's mean of |∇ρ|/ρ, is 1.26. Becke and Johnson's own potential has c = 1.", "Band gap in r²SCAN+rVV10 itself, by our DFT code in the ground state: 2.56 eV, direct, at Γ."]}, "run_times": {"this_calculation": ["VASP, mBJ ground state and band-edge search (12 atoms, 24 k-points): 2.0 min on 16 vCPUs (AMD EPYC)."]}}